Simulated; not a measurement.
{"formula": "BiI3", "space_group": "R-3", "property": "point defect", "of": {"defect": "Bi vacancy"}, "method": {"name": "HSE06 supercell at one k-point, with the atoms held where r²SCAN+rVV10 left them after a search in PBEsol, and corrected for its size", "program": "VASP 6.6.1, with our DFT code for the band gap and the permittivities, and pydefect 0.10.1 for the correction"}, "notes": ["Charges from +3 to −3 were calculated, in a supercell of 48 atoms whose images lie 13.5 Å apart. There, at one mean-value k-point, away from Γ, VASP relaxed 45 defect structures with PBEsol, and then, with r²SCAN+rVV10, the best at each charge that the defect held. A relaxation stops, often at its first step in the second functional, once it is predicted to gain under 4 meV more in the first or 8 meV in the second, and that gain is counted. One that runs out of steps may have up to 50 meV left. The size correction (after Kumagai and Oba) uses a static permittivity of 6.1 to 16.1 by axis.", "The remaining notes are on the crystal's structure and ground state.", "Without spin–orbit coupling, the gap in r²SCAN+rVV10 of a compound of Pb, Bi or Po can be far wider than the real one, as it is in PbTe and Bi₂Te₃.", "With spin–orbit coupling a gap in r²SCAN+rVV10 is usually too narrow, so it needn't be nearer the real one than the gap without."], "caution": "Some of these results are doubtful; see the notes after them.", "values": {"host_band_gap_eV": 3.08, "stable_charges": [3, 1, -1, -3], "further_charges_may_be_stable": true, "transition_levels": [{"charges": "+3/+1", "above_valence_band_eV": 0.24, "below_conduction_band_eV": 2.84}, {"charges": "+1/-1", "above_valence_band_eV": 0.99, "below_conduction_band_eV": 2.09}, {"charges": "-1/-3", "above_valence_band_eV": 1.39, "below_conduction_band_eV": 1.69}]}, "structure": {"cell": {"a": 7.55, "c": 20.871}, "sites": [["Bi", "6c", 0, 0, 0.1666], ["I", "18f", 0.0033, 0.3353, 0.9198]], "relaxed_in": "r²SCAN+rVV10", "starting_structure": "a measured one from the Crystallography Open Database"}, "ground_state": {"method": "r²SCAN+rVV10", "program": "our DFT code", "energy_above_hull_meV_per_atom": 0, "magnetic_order": "none"}, "notes_on_the_results": {"notes": ["VASP then ran HSE06 on seven of the defect's structures and on the perfect cell, with the atoms held. Those are the states that were stable in r²SCAN or might become so, and the hybrid hasn't tested any other charge. The valence-band top is the perfect cell's highest level, moved by r²SCAN's step from its k-point to the true top, and the gap of 3.1 eV is HSE06's by our DFT code. These values leave out spin–orbit coupling, which narrows the ground state's gap by 1.22 eV.", "As the Fermi level rises through the gap, the defect's charge goes from +3 to +1, then −1, then −3. (+3/+1) lies 0.24 eV above the valence-band top and 2.84 eV below the conduction-band bottom. It takes more than one electron at once (negative U), and there the charge +2 lies 0.19 eV higher. (+1/−1) lies 0.99 eV above the valence-band top and 2.09 eV below the conduction-band bottom. It takes more than one electron at once, but there the charge 0 lies 0.08 eV higher, so near that a negative U isn't shown. (−1/−3) lies 1.39 eV above the valence-band top and 1.69 eV below the conduction-band bottom. It takes more than one electron at once (negative U), and there the charge −2 lies 0.34 eV higher.", "Counting from the valence-band top, the study from r²SCAN+rVV10's energies, in the same gap, has (+1/0) at 0.96 eV; (0/−1) at 0.97 eV; (−1/−3) at 1.28 eV.", "At a charge of −3, its 6 nearest I (at first 3.09 Å away) move about 0.05 Å inwards. At a charge of −1, one I atom nearby moves 2.1 Å towards the site, and then has 2 I at 2.94 Å and 1 Bi at 3.44 Å. At a charge of +1, one I atom nearby moves 2.8 Å, into the empty site, and then has 4 I at 2.93 to 2.99 Å. At a charge of +3, one I atom nearby moves 2.8 Å, into the empty site, and then has 2 I at 2.79 to 3.11 Å, while 2 other I atoms move 1.7 to 2.0 Å, and 8 atoms have between them formed 6 I–I bonds of 2.79 to 3.25 Å.", "At a charge of +3 at least one starting structure didn't settle, or rearranged the whole cell, and is left out. At a charge of −1 or above, the vacancy's holes can bond the anions around it in many ways. So further starting structures brought those anions together, or moved one towards the empty site. The most promising new structures, if any, were also relaxed in r²SCAN+rVV10, and count where it finds them clearly lower. A still lower one isn't ruled out. That near the valence-band top, and at so high a charge, (+3/+1) may not lie in the gap at all, given the error of the correction for the cell's size.", "At a charge of +1 it has in effect become I on Bi's site beside a vacancy of I. No barrier to that change was calculated, so a plain vacancy may persist, with other levels. Only the nearest neighbours are listed, so longer bonds may be left out.", "In the study in r²SCAN, the last hole at a charge of +3 is bound hardly more deeply, if at all, than one that traps itself in the perfect crystal, which gains 0.25 eV with its self-interaction avoided. So it may belong or pass to the host, and that charge may not be stable. In such a compound of Bi, HSE06's gap may be too wide as well as too narrow, and the levels' depths err with it."], "on_the_method": {"known_error": "This sort of defect wasn't checked systematically, but donors' levels deeper than 0.1 eV were 0.3 eV from measured ones on average, and anion vacancies' 0.5 eV."}}, "run_times": {"this_property": ["Our DFT code, r²SCAN single point, 2 runs (8 atoms): 5 s (3×3×3 k-mesh) and 10 s (5×5×5 k-mesh) on 4 vCPUs (AMD EPYC).", "Our DFT code, r²SCAN single point with band energies, 3 runs (8 atoms, 3×3×3 k-mesh): from 9 s (bands at 25 k-points) to 12 s (bands at 52 k-points) on 4 vCPUs (AMD EPYC), summing to 32 s.", "Our DFT code, HSE06 single point with band energies (8 atoms, 3×3×3 k-mesh, bands at 4 k-points): 55 s on 16 vCPUs (AMD EPYC).", "Our DFT code, r²SCAN single point with band energies (8 atoms, 4×4×4 k-mesh, bands at 4 k-points): 13 s on 4 vCPUs (AMD EPYC).", "Our DFT code, r²SCAN DFPT Γ-point phonons, permittivity and Born charges with their ground state (8 atoms, 4×4×4 k-mesh, further k-points of its own for the field's response): 80 s on 4 vCPUs (AMD EPYC 9R45).", "pydefect, finite-size charge corrections, 57 runs: 2 to 3 s each on 4 vCPUs, summing to 2.0 min.", "Its runs, timed or not, include those on the perfect crystal, and the semilocal search for the defect's structures."]}}